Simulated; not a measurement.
{"formula": "BaCo2(PO4)2·H2O", "space_group": "C2", "property": "Bader charges", "method": {"name": "r²SCAN+U (U = 2.3 eV on Co), with Bader's analysis of the density", "program": "our DFT code", "known_error": "In our tests on over 100 crystals, our DFT code's and VASP's mean charges of an element differed by 0.01 e in the median, and by about 0.3 e at most, in perchlorates, where our DFT code's match a calculation with all the electrons."}, "notes": ["Sites are numbered by element in the order of the structure's list, and are given only where an element's atoms differ by 0.05 e or more.", "A Bader charge is not an oxidation state: in a salt it's usually smaller, and in an alloy it also counts how the atoms share the space.", "Our own script averages the atoms' charges, and gives any maximum of the density on a bond between two like atoms of a non-metal or metalloid to those atoms.", "The remaining notes are on the crystal's structure and ground state.", "In our tests on oxides, the gap in r²SCAN with a U missed measured ones by 0.5 eV on average, and was about as often too wide as too narrow.", "r²SCAN+U can choose the wrong magnetic order, or give one to a crystal that really has none."], "values": {"mean_charges_e": {"Ba": 1.71, "Co": 1.45, "H": 0.63, "P": 3.86, "O": -1.51}, "charges_of_unlike_sites_e": {"O1": -1.24, "O2": -1.54, "O3": -1.55, "O4": -1.52, "O5": -1.55}, "mean_basin_volumes_Å3": {"Ba": 24.7, "Co": 9.9, "H": 1.9, "P": 2.8, "O": 14.9}}, "structure": {"cell": {"a": 9.245, "b": 4.891, "c": 8.328, "beta": 91.85}, "sites": [["Ba", "2a", 0, 0, 0], ["Co", "4c", 0.1675, 0.4405, 0.6475], ["H", "4c", 0.0592, 0.0552, 0.4339], ["P", "4c", 0.1544, 0.5079, 0.2613], ["O", "2b", 0, 0.1713, 0.5], ["O", "4c", 0.0058, 0.5589, 0.7908], ["O", "4c", 0.1794, 0.1986, 0.2546], ["O", "4c", 0.1829, 0.6327, 0.4319], ["O", "4c", 0.2444, 0.1678, 0.8466]], "relaxed_in": "r²SCAN+U (U = 2.3 eV on Co)", "starting_structure": "a calculated one from the Materials Project"}, "ground_state": {"method": "r²SCAN+U", "program": "our DFT code", "energy_above_hull_meV_per_atom": 6, "magnetic_order": "antiferromagnetic"}, "run_times": {"this_property": ["Our DFT code, r²SCAN+U single point with Bader charges (32 atoms, 120 k-points, spin-polarised): 90 s on 16 vCPUs (AMD EPYC)."]}}